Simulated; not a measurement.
{"formula": "CaNi2(P2O7)2", "space_group": "P1", "property": "orbital make-up of the electronic states", "method": {"name": "r²SCAN+U (U = 2.4 eV on Ni), with Löwdin's projections of the states", "program": "our DFT code", "known_error": "In our tests on eleven compounds of Cr to Ni, VASP's U, which acts on other orbitals than our DFT code's, gave the d states 1 to 9 points more of the valence edge, in one made the lowest empty state another band's, and moved the d states' centre up by up to 0.4 eV and the anion's p down by up to 0.6 in the five where those were compared, while another choice of orbitals often changes a share by 10 to 60% of itself."}, "notes": ["Our DFT code projects the states on free atoms' orbitals, made orthogonal by Löwdin's method, and our own script averages over energy, so counts and shares are approximate.", "A shell's centre is the mean energy of the middle 80% of its filled states, over all its element's atoms, and its marks are the means around their 10% and 90% points. Its count includes its share of the bonds, so a formally empty shell has one too.", "What a shell has below the lowest energy that is counted, as in the 2s bands of N, O and F, is left out, so its count can be short.", "Energies are from the valence-band top, and states are counted down to −12 eV. A shell may have gaps between its marks, so its centre is a mean and needn't be a level. Weight in a distant band can pull a mark far out, and the centre too.", "The U lowers the filled states of the shell that it acts on and raises the empty ones, so these figures depend on its size.", "The shares of the highest filled and the lowest empty state are means over any states that are degenerate with them. Those within 0.3 eV can differ, since a flatter band nearby can outweigh that state.", "The rest of the states lies in shells that aren't named, such as most elements' outer s, or in no orbital, as between the atoms. Most metals' empty p shells aren't projected on, so their neighbours' counts and shares take in part of that weight.", "The empty d shell of Ca is projected on for the shares, and not for the counts.", "The d shell of Ca is wide enough to take in part of the neighbours' states, so its weight in the filled states can be too high.", "The remaining notes are on the crystal's structure and ground state.", "In our tests on oxides, the gap in r²SCAN with a U missed measured ones by 0.5 eV on average, and was about as often too wide as too narrow.", "r²SCAN+U can choose the wrong magnetic order, or give one to a crystal that really has none."], "caution": "The crystal's structure or ground state is in some doubt; see the notes after the results.", "structure": {"cell": {"a": 6.425, "b": 6.544, "c": 6.437, "alpha": 67.09, "beta": 88.53, "gamma": 84.12}, "sites": [["Ca", "1a", -0.0246, 0.0277, -0.0611], ["Ni", "1a", 0.2226, 0.1703, 0.387], ["Ni", "1a", 0.5112, 0.3751, 0.9662], ["P", "1a", 0.0057, 0.5015, 0.9343], ["P", "1a", 0.2468, 0.6386, 0.5059], ["P", "1a", 0.4892, 0.9058, 0.8459], ["P", "1a", 0.7313, 0.0556, 0.4269], ["O", "1a", 0.0703, 0.6469, 0.6802], ["O", "1a", 0.203, 0.4673, 0.4115], ["O", "1a", 0.1925, 0.3204, 0.0369], ["O", "1a", 0.2456, 0.8746, 0.3367], ["O", "1a", 0.2821, 0.0225, 0.7252], ["O", "1a", 0.4522, 0.5336, 0.6364], ["O", "1a", 0.4733, 0.6712, 1.0072], ["O", "1a", 0.5396, 0.2124, 0.3066], ["O", "1a", 0.5853, 0.0596, 0.9371], ["O", "1a", 0.6483, 0.8837, 0.6561], ["O", "1a", 0.8131, 0.922, 0.2889], ["O", "1a", 0.8247, 0.3775, 0.9159], ["O", "1a", 0.909, 0.1571, 0.4892], ["O", "1a", 0.9614, 0.6619, 0.0451]], "relaxed_in": "r²SCAN+U (U = 2.4 eV on Ni)", "starting_structure": "a calculated one from the Materials Project"}, "values": {"filled_shells": {"Ni 3d": {"electrons_per_atom": 8.1, "centre_eV": -2.43, "lower_mark_eV": -5.2, "upper_mark_eV": -0.7}, "P 3p": {"electrons_per_atom": 1.1, "centre_eV": -5.3, "lower_mark_eV": -9.1, "upper_mark_eV": -2.1}, "O 2p": {"electrons_per_atom": 5.0, "centre_eV": -3.0, "lower_mark_eV": -6.7, "upper_mark_eV": -0.6}}, "shares_within_0.3_eV_of_the_valence_band_top_percent": {"O 2p": 84, "Ni 3d": 13, "Ca 3d": 1, "the rest": 2}, "shares_within_0.3_eV_of_the_conduction_band_bottom_percent": {"O 2p": 90, "Ni 3d": 8, "P 3p": 1, "the rest": 1}, "shares_of_the_highest_filled_state_percent": {"O 2p": 86, "Ni 3d": 12, "Ca 3d": 1, "the rest": 1}, "shares_of_the_lowest_empty_state_percent": {"O 2p": 95, "Ni 3d": 3, "P 3p": 1, "the rest": 2}}, "ground_state": {"method": "r²SCAN+U", "program": "our DFT code", "energy_above_hull_meV_per_atom": 109, "magnetic_order": "antiferromagnetic"}, "notes_on_the_results": {"notes": ["The remaining notes are on the crystal's structure and ground state.", "The electrons with a U may settle in several states, and this is the lowest that a search found in this cell."]}, "run_times": {"this_property": ["Our DFT code, r²SCAN+U single point with density of states, 2 runs (42 atoms, 80 k-points, 420-point k-mesh for the density of states, spin-polarised): 7.5 to 8.6 min each on 16 vCPUs (AMD EPYC).", "Of these, the runs added for the analysis of the shells (methods run: r²SCAN+U) used 2.0 vCPU-hours.", "Of these, the runs added for the analysis of the band edges (methods run: r²SCAN+U) used 2.3 vCPU-hours.", "A calculation may also rest on runs that weren't added for it."]}}